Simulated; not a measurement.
{"formula": "TlYO3", "space_group": "R-3", "property": "relaxed structure and formation energy", "method": {"name": "r²SCAN", "program": "our DFT code", "known_error": "On oxides and halides in our tests, it missed measured formation enthalpies by 0.07 eV per atom and volumes by 1% on average. Its competing phases and elements may have used any of our builds. Put on one zero, their energies agreed within 0.13 meV per atom in nine of ten, but about one magnetic run in fifty ended in another state."}, "notes": ["A learned potential took the relaxation's first steps, and DFT finished it. No distortion of lower symmetry was looked for, except any that an order of spins or orbitals brings, so the crystal may be unstable against one.", "The values with spin–orbit coupling rest on a further run, with no atom moved. All the others leave it out. In our tests on six compounds, our DFT code and VASP differed by 0.01 eV per atom on average in the coupling's effect on the formation energy.", "The hull is built from a list of measured and predicted phases of these elements, in the same method. Most of those were relaxed by a learned potential and then loosely by DFT, which in a few left the potential's cell as it was.", "In our tests the cohesive energies of 22 transition metals missed by 0.4 eV per atom on average, and a compound carries its elements' errors in proportion.", "Without spin–orbit coupling, which lowers free atoms of Tl, Pb, Bi and Po, the cohesive energy is too high.", "The gap in r²SCAN is typically 20 to 30% too narrow, by our tests."], "structure": {"cell": {"a": 5.795, "c": 14.94}, "sites": [["Tl", "6c", 0, 0, 0.1385], ["Y", "6c", 0, 0, 0.3579], ["O", "18f", 0.0002, 0.2942, 0.2511]], "relaxed_in": "r²SCAN", "before_relaxation": {"source": "a calculated one from the Open Quantum Materials Database", "space_group": "R-3", "cell": {"a": 5.814, "c": 14.97}, "sites": [["Tl", "6c", 0, 0, 0.1387], ["Y", "6c", 0, 0, 0.3587], ["O", "18f", 0.0005, 0.2944, 0.2515]]}}, "values": {"formation_energy_eV_per_atom": -2.275, "energy_above_hull_meV_per_atom": 52, "cohesive_energy_eV_per_atom": 5.22, "band_gap_eV": 2.03, "gap_is_direct": false, "least_direct_gap_eV": 2.28, "density_g_per_cm3": 7.83, "volume_Å3_per_atom": 14.48, "magnetic_order": "none", "formation_energy_with_spin_orbit_eV_per_atom": -2.256, "band_gap_with_spin_orbit_eV": 2.03, "least_direct_gap_with_spin_orbit_eV": 2.28, "dimensions_of_bonding": 3, "is_polar": false, "nearest_neighbours_Å": {"Tl–O": 2.22, "Y–O": 2.23}, "neighbours": {"Tl": "6 O (3 at 2.22 and 3 at 2.40 Å) [TlO₆ octahedron, angles 76 to 107°]", "Y": "6 O (3 at 2.23 and 3 at 2.33 Å) [YO₆ octahedron, angles 78 to 106°]", "O": "2 Tl at 2.22 and 2.40 Å and 2 Y at 2.23 and 2.33 Å"}, "shortest_distances_of_other_pairs_Å": {"Tl–Y": 3.28, "Y–Y": 3.43, "Tl–Tl": 3.45}, "lowest_mixture_of_other_formulas": [{"formula": "Tl2O3", "space_group": "Ia-3", "share_of_atoms": 0.5, "formation_energy_eV_per_atom": -0.783, "structure_is_from": "the Materials Project"}, {"formula": "Y2O3", "space_group": "Ia-3", "share_of_atoms": 0.5, "formation_energy_eV_per_atom": -3.871, "structure_is_from": "the Materials Project"}], "energy_above_that_mixture_meV_per_atom": 52}, "notes_on_the_results": {"notes": ["Through its 6 O, Tl shares a face with 1 Y, edges with 3 Tl, and corners with 9 Y. Through its 6 O, Y shares a face with 1 Tl, edges with 3 Y, and corners with 9 Tl.", "The formation energy is relative to hcp Tl, hcp Y (ferromagnetic in r²SCAN, unlike the real metal; the moments lower that metal by about 40 meV per Y atom) and O₂ molecules.", "Another structure of this formula, one built by analogy in space group P6_3/mmc, lies 2 meV per atom above the crystal, which counts as a tie, and its volume is about 4% larger.", "No moments survive from a start with parallel spins.", "The band gap is indirect, from a point near k = (0.53, −0.42, 0.1) to Γ. The least direct gap lies at a point near k = (0.03, 0.02, 0.1). Here k is in the reciprocal axes of the conventional cell."]}, "run_times": {"relaxation_and_ground_state": ["The learned potential PET-MAD, first guess at the structure, which DFT may not use (10 atoms): 12 s on 4 vCPUs (Intel Xeon).", "Our DFT code, r²SCAN single point, 3 runs (10 atoms): from 3 s (50 k-points) to 12 s (320 k-points) on 4 vCPUs (Intel Xeon), summing to 20 s.", "Our DFT code, r²SCAN relaxation (10 atoms, 4×4×4 k-mesh, 6 steps): 6 s on 4 vCPUs (Intel Xeon).", "Our DFT code, r²SCAN single point with band energies, 4 runs (10 atoms, 4×4×4 k-mesh): from 6 s (bands at 15 k-points) to 10 s (bands at 81 k-points) on 4 vCPUs (Intel Xeon), summing to 30 s.", "Our DFT code, r²SCAN+SOC single point with band energies (10 atoms, 50 k-points, bands at 11 k-points): 11 s on 4 vCPUs (Intel Xeon).", "Together these used 5.3 vCPU-minutes."]}}